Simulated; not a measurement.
{"series": "A molecule breaks one of a surface atom's bonds (the etchant: H₂O; the proton's relay: none; the surface: amorphous Si₂N₂O with 1.7 NH₂, 3.4 OH and 3.4 NH per nm²; the site: 1; the atom's end groups at first: F; the kind of bond: one to the solid; the earlier steps' gas: HF)", "what_changes": "the number of earlier steps on that atom, and where an atom has unlike bonds the one that breaks", "about": "These values are gathered from the members' own records, and the series may have further members that aren't given here. A pair of members is compared in the methods that have both. The methods disagree on it if two put it in opposite orders, each by more than any stated margin, and it's otherwise too close to tell if one is within that margin. Signs are counted likewise. A percentage is null where the mean size is within the margin. Agreement between methods doesn't show that they're right.", "quantities": [{"quantity": "the barrier from the lowest earlier minimum on the surface to the saddle, in eV", "methods_and_checks": ["Plane-wave PAW DFT on slabs in VASP 6.6.1, with no zero-point terms. A learned potential proposed the structures, r²SCAN+rVV10 converged them, and any other method is a single point on those. Where 17 saddles from the same search were set against experiments, mostly for small molecules on silicon and metals, r²SCAN+rVV10's energy from the gas was off by 0.38 eV on average (70% of their mean size), and too low in 16. Against seven measured activation energies of eliminations from silanes, halodisilanes and germanes in the gas, r²SCAN+rVV10 with zero-point terms was off by 0.18 eV on average (8%), and missed our mark on the changes between like reactions (0.28 eV off, or about 100% of their mean size). On those molecules ωB97M-V (7%) and CCSD(T) (5%) met our marks. The highest step of one atom's removal didn't predict the measured activation energies of eight whole etches of Si and SiO₂, and missed our mark. Three of those, all by halogens or their atoms, had a stage for which no path to a stable product was found, and the other five were off by 0.8 eV on average (about 80%). These checks, and any counts of repeated searches, are from calculations in our DFT code, another code. The quickest 26 of 28 steps that were searched afresh in both codes had the same sort of outcome, though in one a search found only a part of the path. Their r²SCAN+rVV10 barriers and other energies differed by a mean 0.018 eV (under 2%), and by at most 0.05 eV but for two reaction energies (0.13 and 0.28 eV), whose searches probably found different products. The other 2 weren't compared. RPBE has no dispersion term, so can put a state that dispersion binds, as it does a large adsorbed molecule, far too high. The methods' agreement is therefore also counted without it."]}, {"quantity": "the largest rise on the whole way from the reactants to the products, any desorption included, in eV", "methods_and_checks": ["Plane-wave PAW DFT on slabs in VASP 6.6.1, with no zero-point terms. A learned potential proposed the structures, r²SCAN+rVV10 converged them, and any other method is a single point on those. Where 17 saddles from the same search were set against experiments, mostly for small molecules on silicon and metals, r²SCAN+rVV10's energy from the gas was off by 0.38 eV on average (70% of their mean size), and too low in 16. Against seven measured activation energies of eliminations from silanes, halodisilanes and germanes in the gas, r²SCAN+rVV10 with zero-point terms was off by 0.18 eV on average (8%), and missed our mark on the changes between like reactions (0.28 eV off, or about 100% of their mean size). On those molecules ωB97M-V (7%) and CCSD(T) (5%) met our marks. The highest step of one atom's removal didn't predict the measured activation energies of eight whole etches of Si and SiO₂, and missed our mark. Three of those, all by halogens or their atoms, had a stage for which no path to a stable product was found, and the other five were off by 0.8 eV on average (about 80%). These checks, and any counts of repeated searches, are from calculations in our DFT code, another code. The quickest 26 of 28 steps that were searched afresh in both codes had the same sort of outcome, though in one a search found only a part of the path. Their r²SCAN+rVV10 barriers and other energies differed by a mean 0.018 eV (under 2%), and by at most 0.05 eV but for two reaction energies (0.13 and 0.28 eV), whose searches probably found different products. The other 2 weren't compared. RPBE has no dispersion term, so can put a state that dispersion binds, as it does a large adsorbed molecule, far too high. The methods' agreement is therefore also counted without it."]}, {"quantity": "the saddle's energy from the gas, in eV", "methods_and_checks": ["Plane-wave PAW DFT on slabs in VASP 6.6.1, with no zero-point terms. A learned potential proposed the structures, r²SCAN+rVV10 converged them, and any other method is a single point on those. Where 17 saddles from the same search were set against experiments, mostly for small molecules on silicon and metals, r²SCAN+rVV10's energy from the gas was off by 0.38 eV on average (70% of their mean size), and too low in 16. Against seven measured activation energies of eliminations from silanes, halodisilanes and germanes in the gas, r²SCAN+rVV10 with zero-point terms was off by 0.18 eV on average (8%), and missed our mark on the changes between like reactions (0.28 eV off, or about 100% of their mean size). On those molecules ωB97M-V (7%) and CCSD(T) (5%) met our marks. The highest step of one atom's removal didn't predict the measured activation energies of eight whole etches of Si and SiO₂, and missed our mark. Three of those, all by halogens or their atoms, had a stage for which no path to a stable product was found, and the other five were off by 0.8 eV on average (about 80%). These checks, and any counts of repeated searches, are from calculations in our DFT code, another code. The quickest 26 of 28 steps that were searched afresh in both codes had the same sort of outcome, though in one a search found only a part of the path. Their r²SCAN+rVV10 barriers and other energies differed by a mean 0.018 eV (under 2%), and by at most 0.05 eV but for two reaction energies (0.13 and 0.28 eV), whose searches probably found different products. The other 2 weren't compared. RPBE has no dispersion term, so can put a state that dispersion binds, as it does a large adsorbed molecule, far too high. The methods' agreement is therefore also counted without it."], "agreement": {"margin": 0.03, "all methods but RPBE": {"on_each_pair's_order": {"agree": 3, "disagree": 0, "too_close_to_tell": 3}}, "all methods": {"on_each_pair's_order": {"agree": 3, "disagree": 0, "too_close_to_tell": 3}}, "HSE06-D3(BJ) against r²SCAN+rVV10": {"on_each_pair's_order": {"agree": 3, "disagree": 0, "too_close_to_tell": 3}, "mean_difference": 0.135, "mean_absolute_difference_as_percent_of_the_mean_size": 15.8}, "rev-vdW-DF2 against r²SCAN+rVV10": {"on_each_pair's_order": {"agree": 4, "disagree": 0, "too_close_to_tell": 2}, "mean_difference": -0.0175, "mean_absolute_difference_as_percent_of_the_mean_size": 3.2}, "RPBE against r²SCAN+rVV10": {"on_each_pair's_order": {"agree": 3, "disagree": 0, "too_close_to_tell": 3}, "mean_difference": 0.557, "mean_absolute_difference_as_percent_of_the_mean_size": 65.2}}}, {"quantity": "the adsorption energy, in eV"}, {"quantity": "the reaction energy, in eV", "methods_and_checks": ["Plane-wave PAW DFT on slabs in VASP 6.6.1, with no zero-point terms. A learned potential proposed the structures, r²SCAN+rVV10 converged them, and any other method is a single point on those. Where 17 saddles from the same search were set against experiments, mostly for small molecules on silicon and metals, r²SCAN+rVV10's energy from the gas was off by 0.38 eV on average (70% of their mean size), and too low in 16. Against seven measured activation energies of eliminations from silanes, halodisilanes and germanes in the gas, r²SCAN+rVV10 with zero-point terms was off by 0.18 eV on average (8%), and missed our mark on the changes between like reactions (0.28 eV off, or about 100% of their mean size). On those molecules ωB97M-V (7%) and CCSD(T) (5%) met our marks. The highest step of one atom's removal didn't predict the measured activation energies of eight whole etches of Si and SiO₂, and missed our mark. Three of those, all by halogens or their atoms, had a stage for which no path to a stable product was found, and the other five were off by 0.8 eV on average (about 80%). These checks, and any counts of repeated searches, are from calculations in our DFT code, another code. The quickest 26 of 28 steps that were searched afresh in both codes had the same sort of outcome, though in one a search found only a part of the path. Their r²SCAN+rVV10 barriers and other energies differed by a mean 0.018 eV (under 2%), and by at most 0.05 eV but for two reaction energies (0.13 and 0.28 eV), whose searches probably found different products. The other 2 weren't compared. RPBE has no dispersion term, so can put a state that dispersion binds, as it does a large adsorbed molecule, far too high. The methods' agreement is therefore also counted without it."], "agreement": {"margin": 0.03, "all methods but RPBE": {"on_each_pair's_order": {"agree": 6, "disagree": 0}}, "all methods": {"on_each_pair's_order": {"agree": 1, "disagree": 5}}, "HSE06-D3(BJ) against r²SCAN+rVV10": {"on_each_pair's_order": {"agree": 6, "disagree": 0}, "mean_difference": 0.0825, "mean_absolute_difference_as_percent_of_the_mean_size": 13.4}, "rev-vdW-DF2 against r²SCAN+rVV10": {"on_each_pair's_order": {"agree": 6, "disagree": 0}, "mean_difference": 0.0425, "mean_absolute_difference_as_percent_of_the_mean_size": 12.6}, "RPBE against r²SCAN+rVV10": {"on_each_pair's_order": {"agree": 1, "disagree": 5}, "mean_difference": 0.06, "mean_absolute_difference_as_percent_of_the_mean_size": 83.4}}}]}